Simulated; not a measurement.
{"property": "capture of carriers at a defect's level", "host": "4H-SiC", "formula": "SiC", "space_group": "P6_3mc", "defect": "Be on a site of Si next to Sc on a site of Si", "symbol": "Be_Si–Sc_Si", "level": "(-2/-3)", "lies_on": "the hexagonal site of Si and the quasi-cubic site of Si", "series": ["Capture at the levels of Be_Si–Sc_Si in 4H-SiC", "Capture at the (-2/-3) level of Be_Si in 4H-SiC, alone and with a neighbouring defect", "Capture at the (-2/-3) level of Sc_Si in 4H-SiC, alone and with a neighbouring defect"], "method": "Every value is calculated by DFT, and not measured, in our plane-wave PAW DFT code. Each is under its method's name: the screened hybrid HSE06; DD-r²SCAN, which is r²SCAN with a share of 1/ε∞ = 0.151 of unscreened exact exchange; the middle-range hybrid HISS; or plain r²SCAN, whose gap is too narrow. The cell has 160 sites, on r²SCAN's lattice, with a shifted 2×2×2 k-mesh and smooth cutoffs centred on 390 eV (HSE06, DD-r²SCAN, HISS and r²SCAN). Each charge's start came from a search of many sites, shapes and spins in r²SCAN and HSE06, on an earlier build. HSE06 relaxed those starts. To find two states that a downhill path joins, one charge's structure is then given the other charge and relaxed. Each method relaxed both states at those spins, and followed each along the line through the minima, with closed shells kept unpolarised. Lower electronic states were searched for at both minima's structures, and not at the other points. The points take a looser SCF tolerance than the default, which moved a test's energy by under 0.2 meV. Where the carrier leaves its orbital on the defect, the difference of the two curves is extended as a straight line. Levels have Kumagai and Oba's correction (Phys. Rev. B 89, 195205), and count from that method's own band edges. The ions beyond the cell are added, as a second vibration that a point charge displaces, to the relaxation energies, Huang–Rhys factors, light, barriers and cross-sections. Cross-sections follow Alkauskas, Yan and Van de Walle (Phys. Rev. B 90, 075202), on each method's anharmonic curves. All take HSE06's electron–phonon coupling with the bands within 26 meV of the edge, uncorrected for the cell's charge, and a point charge's Sommerfeld factor at HSE06's harmonic mean mass. That analysis is by our own code. There is no spin–orbit coupling, dispersion term, vibrational entropy or narrowing of the gap by vibrations.", "lab_check": {"result": "This kind missed most of the marks that were set before it was compared with measurements. Only its levels passed. The figures are HSE06's, mostly for Si, Ge and GaN, and no gate oxide or silicon nitride was checked.", "levels": "Passed in HSE06 and DD-r²SCAN, and missed in the other two. 55 of 57 were found, and missed by 0.13 eV on average (10% of the gap), and by up to 0.67. DD-r²SCAN's missed by 0.13, HISS's by 0.18 and r²SCAN's by 0.28. Differences within a host missed by 0.14 eV, which is 90% of their mean size, though those over 0.2 eV had the right sign in 93% of pairs. The only three in oxides (Ga₂O₃ and ZnO) were all about 0.4 eV too shallow (34 to 71% of their depth). HSE06's gaps of GaN and AlN are 8% too narrow, and the other hybrids' 5 to 16% too wide. Oxides' gaps may be further off.", "relaxation_energies": "Missed. 20 were too large by 0.17 eV on average (53% of the measured mean), as an offset and not a factor, and the other hybrids' were larger still. In GaN about 0.07 eV of that comes from how the measured ones are defined. Changes within a host were good to 28%, and those over 0.1 eV had the right sign in 96% of pairs. Ten phonon energies were 37% too low, largely as they leave out the ions beyond the cell.", "light": "Missed. All 16 energies were too low, by 0.45 eV on average (17%; DD-r²SCAN's missed by 12% and HISS's by 11%) and by up to 1.3 in ZnO, though changes over 0.2 eV within a host all had the right sign. Ten widths in GaN were within 11% on average, but their order was unreliable.", "cross_sections": "Missed badly. 30 of 44 got a value. The 16 that release under three times their relaxation energy were off by a median factor of 10, and by up to 10⁵. The other 14 were off by a median factor of about 6,000, and by up to 10¹⁰ or more, nearly all too low, as were all 7 at attractive centres.", "barriers": "Missed. The cross-sections' own had a value for only 11, which missed by 0.02 eV on average, or as much as their size. Of the 16 classical barriers on the curves, 8 were under 0.1 eV, and the rest were 0.12 to 2.3 eV. So a high barrier or a small cross-section here doesn't show that the real capture is slow."}, "known_error": "A random sample, of 69 levels of 25 defects, was repeated in HSE06 in a cell about twice as large, at one k-point. In gaps over 2 eV the levels moved by 0.3% of the gap on average, the relaxation energies by 1.5% of their mean and the barriers by 5% of theirs. In narrower gaps those were 1.3%, 7% and 27%, the last mostly in a few cases. Cross-sections typically moved under twofold, but at worst by over 10⁵ (in Ge). By the later, fuller set of those repeats, about one in nine distances between the minima, and one in seven Huang–Rhys factors, moved by 10% or more. Searching 26 crossings in all coordinates changed their barriers by about 20% of their mean, and lowered 5 by over 0.1 eV. In a small cell, VASP's HSE06 repeated 172 sums of the two relaxation energies to 0.3% of their mean in the wider gaps, and to 0.5% in the narrower. In one more it ended in another electronic state, and was 55% higher. A barrier that rests on an extended curve is rough. Searching 61 defects again, with three times the random moves, found a lower state at 7 of their 183 stable charges (4%).", "definitions": "Q is the mass-weighted distance along the straight line from the higher charge's minimum (x = 0) to the lower's (x = 1). A charge's relaxation energy is its energy at the other's structure above its own minimum. Its phonon energy is from the cell's curvature along Q about that minimum, and its Huang–Rhys factor counts the phonons in its relaxation. A barrier on the curves is the least classical energy at which the two states meet, with the carrier at its band's edge. Tunnelling or a crossing off the line can make a real activation energy far lower, and a repulsive centre's field adds to it. Marcus's is (released − λ)²/4λ, for the mean relaxation energy λ, where the two are within twofold. A capture is inverted if it releases more than the final charge's relaxation energy. Light's energies are vertical ones, between the level and that band's edge. They're given where they lie in the gap and both charges keep the carrier on the defect, and don't show that it glows. A width is at half height, for a Gaussian. It takes one vibration along the line for all those in the cell, and so is narrower than they would give wherever soft and stiff ones both take part. A cross-section is for direct capture by many phonons alone, into one final structure, and is the coefficient over √(3kT/m), with the density-of-states mass. It leaves out capture through excited or hydrogen-like states, other vibrations, Auger capture and light, so a real one can be far larger. The carrier is taken to be in its band, though many oxides trap holes by themselves. A host's atom between the sites, with an empty site beside it, has sometimes just swung aside by about 1 Å, with its bonds whole. A small v is a vacancy.", "notes_with_values_in_HSE06_unless_they_name_another_method": ["Some of these results are doubtful; see the notes after them."], "band_gap_eV": {"HSE06": 3.14, "DD-r²SCAN": 3.5, "HISS": 3.68, "r²SCAN": 2.61}, "level_above_valence_band_eV": {"HSE06": 2.04, "DD-r²SCAN": 2.21, "HISS": 2.35, "r²SCAN": 1.72}, "distance_between_the_minima_u½Å": {"HSE06": 1.04, "DD-r²SCAN": 1.05, "HISS": 1.05, "r²SCAN": 1.0}, "longest_move_of_an_atom_Å": {"HSE06": 0.13, "DD-r²SCAN": 0.13, "HISS": 0.12, "r²SCAN": 0.13}, "part_of_each_relaxation_energy_from_ions_beyond_the_cell_eV": 0.09, "states": [{"charge": -2, "net_spin_μB": 1, "structure_in_HSE06": "One Be lies on a 4-fold site of Si, with 4 C at 1.87 to 1.91 Å. One Sc lies 0.30 Å from a 4-fold site of Si, with 5 C at 2.10 to 2.80 Å. Those two atoms are 2.87 Å apart.", "relaxation_energy_eV": {"HSE06": 0.41, "DD-r²SCAN": 0.43, "HISS": 0.49, "r²SCAN": 0.34}, "phonon_energy_meV": {"HSE06": 51, "DD-r²SCAN": 52, "HISS": 56, "r²SCAN": 48}, "Huang_Rhys_factor": {"HSE06": 7.0, "DD-r²SCAN": 7.3, "HISS": 8.0, "r²SCAN": 6.1}}, {"charge": -3, "net_spin_μB": 0, "structure_in_HSE06": "One Be lies on a 4-fold site of Si, with 4 C at 1.84 to 1.97 Å. One Sc lies on a 4-fold site of Si, with 5 C at 2.04 to 2.87 Å. Those two atoms are 2.92 Å apart.", "relaxation_energy_eV": {"HSE06": 0.43, "DD-r²SCAN": 0.45, "HISS": 0.5, "r²SCAN": 0.39}, "phonon_energy_meV": {"HSE06": 52, "DD-r²SCAN": 53, "HISS": 56, "r²SCAN": 50}, "Huang_Rhys_factor": {"HSE06": 7.3, "DD-r²SCAN": 7.6, "HISS": 8.0, "r²SCAN": 6.7}}], "electron_capture": {"reaction": "Be_Si–Sc_Si(-2) + e⁻ → Be_Si–Sc_Si(-3)", "centre": "repulsive", "energy_released_eV": {"HSE06": 1.1, "DD-r²SCAN": 1.29, "HISS": 1.33, "r²SCAN": 0.89}, "Marcus's_barrier_eV": {"HSE06": 0.28, "DD-r²SCAN": 0.41, "HISS": 0.35, "r²SCAN": 0.19}, "emitted_light_eV": {"HSE06": 0.67, "DD-r²SCAN": 0.84, "HISS": 0.84, "r²SCAN": 0.5}, "its_width_at_0_K_eV": {"HSE06": 0.39, "DD-r²SCAN": 0.4, "HISS": 0.43, "r²SCAN": 0.38}, "absorbed_light_that_frees_the_carrier_eV": {"HSE06": 1.51, "DD-r²SCAN": 1.72, "HISS": 1.83, "r²SCAN": 1.23}, "doubts_on_the_cross_section": "With the coupling at Be_Si–Sc_Si(-2) instead, HSE06 gives 8.2e-23 cm².", "direct_multiphonon_cross_section_at_300_K_cm²": {"HSE06": 2.1e-21, "DD-r²SCAN": 2.9e-22, "HISS": 4.6e-22, "r²SCAN": 1.2e-20}, "its_range_among_the_hybrids_in_decades": 0.9, "in_HSE06": {"coupling_eV_per_u½Å": 0.016, "coupling_taken_at": "Be_Si–Sc_Si(-3)", "Sommerfeld_factor_at_300_K": 0.00034, "coefficient_at_300_K_cm³_per_s": 4.1e-14, "cross_section_cm²": {"150 K": 1.1e-22, "450 K": 1.1e-20}, "its_activation_energy_near_300_K_eV": 0.11}}, "hole_capture": {"reaction": "Be_Si–Sc_Si(-3) + h⁺ → Be_Si–Sc_Si(-2)", "centre": "attractive", "energy_released_eV": {"HSE06": 2.04, "DD-r²SCAN": 2.21, "HISS": 2.35, "r²SCAN": 1.72}, "barrier_rests_on_an_extended_curve_in": "DD-r²SCAN and HISS", "barrier_on_the_curves_eV": {"HSE06": "not found, as too few points count", "DD-r²SCAN": "1.9 to over 2.5, by where the extension begins", "HISS": "over 2.5", "r²SCAN": "not found, as too few points count"}, "Marcus's_barrier_eV": {"HSE06": 1.57, "DD-r²SCAN": 1.78, "HISS": 1.72, "r²SCAN": 1.26}, "emitted_light_eV": {"HSE06": 1.63, "DD-r²SCAN": 1.78, "HISS": 1.85, "r²SCAN": 1.38}, "its_width_at_0_K_eV": {"HSE06": 0.37, "DD-r²SCAN": 0.38, "HISS": 0.42, "r²SCAN": 0.34}, "absorbed_light_that_frees_the_carrier_eV": {"HSE06": 2.47, "DD-r²SCAN": 2.66, "HISS": 2.85, "r²SCAN": 2.11}, "doubts_on_the_cross_section": "An attractive centre often captures much faster through its hydrogen-like states.", "direct_multiphonon_cross_section_at_300_K_cm²": {"HISS": 1.7e-23}, "in_HSE06": {"coupling_eV_per_u½Å": 0.088, "coupling_taken_at": "Be_Si–Sc_Si(-2)", "Sommerfeld_factor_at_300_K": 40.0}}, "agreement_between_methods": {"the_level_lies": {"in the gap's upper half": "HSE06, DD-r²SCAN, HISS and r²SCAN"}, "the_electron's_capture_is": {"inverted": "HSE06, DD-r²SCAN, HISS and r²SCAN"}, "the_hole's_capture_is": {"inverted": "HSE06, DD-r²SCAN, HISS and r²SCAN"}, "range_of_λ_among_the_hybrids_as_percent_of_its_mean": 18}, "atoms_in_HSE06": {"orbital_that_takes_the_carrier": "By Löwdin's projections at x = 0.5 and one k-point, which can make like atoms differ, it has 50% on C3 (mostly p) and 12% on Sc1 (mostly d), and 5% on the half of the atoms that is furthest from the defect.", "bonds_and_near_distances_that_change_most_Å_from_-2_to_-3": ["C4–Sc1 2.797 → 2.870", "C4–Be1 1.911 → 1.972", "C3–Si2 1.831 → 1.775", "C3–Si1 1.831 → 1.775", "C3–Sc1 2.098 → 2.045", "C3–Be1 1.873 → 1.840"], "columns": "atom | place at x = 0, in Å from the defect's middle | move to x = 1, in Å | moments at x = 0 and 1, in μB | Bader charges likewise", "nearest_atoms": ["Be1 | 0.74 0.43 -1.15 | 0.03 0.01 0.07 | 0.02 0.00 | 1.65 1.65", "Sc1 | -0.74 -0.43 1.15 | -0.05 -0.03 0.07 | 0.13 0.00 | 1.79 1.79", "C1 | 2.26 -0.49 -1.73 | 0.00 0.00 -0.01 | 0.03 0.00 | -2.85 -2.88", "C2 | 0.70 2.21 -1.73 | 0.00 0.00 -0.01 | 0.03 0.00 | -2.85 -2.88", "C3 | 1.03 0.59 0.69 | -0.10 -0.06 0.05 | 0.47 0.00 | -2.29 -2.74", "C4 | -0.86 -0.49 -1.64 | -0.01 -0.01 -0.01 | 0.02 0.00 | -2.84 -2.85", "C5 | -0.84 -2.48 0.73 | 0.01 -0.03 -0.01 | 0.01 0.00 | -2.76 -2.80", "C6 | -2.57 0.51 0.73 | -0.02 0.02 -0.01 | 0.01 0.00 | -2.76 -2.80", "C7 | -0.82 -0.47 3.38 | -0.01 -0.01 0.05 | 0.00 0.00 | -2.77 -2.79", "Si1 | 0.74 2.24 1.43 | 0.01 -0.07 -0.03 | 0.04 0.00 | 2.86 2.87", "Si2 | 2.31 -0.48 1.43 | -0.05 0.04 -0.03 | 0.04 0.00 | 2.86 2.87"]}, "curves_in_HSE06": {"columns": "x | Q in u½Å | the cell's energy in eV above its own minimum, of Be_Si–Sc_Si(-2) | of Be_Si–Sc_Si(-3). Brackets mark a point that the curve leaves out, as one charge's electrons are changing their state there or before it, and a dash one that wasn't obtained.", "points": ["-2.82 | -2.93 | 2.584 | 4.408", "-2.05 | -2.13 | 1.392 | 2.931", "-1.34 | -1.39 | 0.599 | 1.780", "-0.65 | -0.68 | 0.143 | 0.913", "0.00 | 0.00 | 0.000 | 0.340", "0.25 | 0.26 | 0.021 | 0.192", "0.50 | 0.52 | 0.082 | 0.086", "0.75 | 0.78 | 0.181 | 0.022", "1.00 | 1.04 | 0.316 | 0.000", "1.64 | 1.70 | 0.791 | 0.141", "2.31 | 2.40 | (1.420) | 0.600", "3.01 | 3.12 | – | 1.397", "3.74 | 3.88 | – | 2.595"]}, "host_crystal": {"primitive_cell_Å": ["3.0779 0.0000 0.0000", "-1.5390 2.6655 0.0000", "0.0000 0.0000 10.0772"], "supercell_matrix": [[0, 4, 0], [2, -1, -1], [-5, -2, 0]], "nearest_image_Å": 12.3, "means_over_directions_in_r²SCAN": {"optical_permittivity": 6.64, "static_permittivity": 10.0, "mean_longitudinal_optical_phonon_meV": 121}, "masses_of_one_band_and_valley_in_HSE06": {"electron": {"density_of_states": 0.35, "harmonic_mean": 0.34}, "hole": {"density_of_states": 1.6, "harmonic_mean": 0.68}}}, "notes_on_the_results": {"notes_with_values_in_HSE06_unless_they_name_another_method": ["In the search for starts this pair at -3 lay above its separated parts at every Fermi level, so there it isn't bound, and would last only while they can't move.", "In DD-r²SCAN the range of the hole's barrier includes an extension from a point at which two orbitals seem to mix, which tends to be too high."]}, "run_times": ["HSE06 relaxation and search for lower electronic states in our DFT code, 3 runs (160 atoms): 19 to 34 s each on one H100.", "HSE06 in our DFT code: both charges' relaxations, the points of both curves, and the searches for lower electronic states (160 atoms): 158 s on one H100.", "HSE06 relaxation of the perfect supercell, and band edges in the primitive cell, in our DFT code (160 atoms): 12 s on one H200.", "HSE06 electron–phonon couplings with the band edges in our DFT code (160 atoms): 111 s on one H100.", "DD-r²SCAN in our DFT code: both charges' relaxations, the points of both curves, and the searches for lower electronic states (160 atoms): 205 s on one H100.", "DD-r²SCAN relaxation of the perfect supercell, and band edges in the primitive cell, in our DFT code (160 atoms): 15 s on one H100.", "HISS in our DFT code: both charges' relaxations, the points of both curves, and the searches for lower electronic states (160 atoms): 231 s on one H100.", "HISS relaxation of the perfect supercell, and band edges in the primitive cell, in our DFT code (160 atoms): 33 s on one H200.", "r²SCAN in our DFT code: both charges' relaxations, the points of both curves, and the searches for lower electronic states (160 atoms): 760 s on 32 vCPUs (AMD EPYC 9755).", "r²SCAN relaxation of the perfect supercell, and band edges in the primitive cell, in our DFT code (160 atoms): 17 s on 32 vCPUs (AMD EPYC)."]}